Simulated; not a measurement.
{"what": "Modifying a surface, as before an etch: added HF, on bare monoclinic ZrO₂(-111)", "coverage": "9 HF molecules in the cell, which is 6.8 per nm², or 3 for each (1×1) cell of the unreconstructed face", "series": "The coverage changes, through 1, 2, 4, 7, 9 and 14 in the cell.", "method": "Plane-wave PAW DFT in our DFT code, with a smooth cutoff centred on 570 eV, a Γ-centred 2×2 mesh, a dipole correction, and Gaussian smearing of 0.02 eV, extrapolated to zero. Slabs and gases were relaxed in r²SCAN+rVV10. RPBE, rev-vdW-DF2 and HSE06 are single points on the r²SCAN+rVV10 structures and lattice, and of those only rev-vdW-DF2 has dispersion. The cell keeps the untreated lattice, so a modified layer can be strained. Energies have no zero-point, thermal or spin–orbit terms, and none is a barrier. Each slab's energy had a search for lower electronic states, spin-polarised ones included (a lighter one in HSE06). Each gas is the lowest of a few shapes, in each functional's own lowest spin, which needn't be the measured ground state.", "starting_surface": "Zr₃₆O₇₂, over 133.1 Å². The slab was cut from the bulk crystal, with 3 trilayers, of which the lowest is held. Its back is bare and relaxed.", "search": "Basin hopping with short anneals, on the learned potentials PET-MAD-XS and PET-MAD-S (1.6), which have no spin, tried 23,206 structures, with the added atoms on the surface, in its bonds and beneath it. From the lowest, 200 more were tried on another learned potential. The lowest structures on like materials, at a neighbouring coverage (after a further search) and with other added elements were also tried here, first on a learned potential. The surface's own atoms could move, but none was added or lost. A structure didn't count if a molecule had come off (but for a hydride that hydrogen bonds hold), if two like added atoms had bonded, if one lay among the held atoms, or if it stood over 6 Å above the starting top. DFT calculated 20 of them and relaxed 10, with PET-MAD-S choosing the optimiser's steps. The lowest in this cell needn't be the real surface's form, nor one that it can reach.", "known_errors": "This surface's values haven't been checked against measurements. On elemental metals, r²SCAN+rVV10 overbound 14 measured adatoms by a mean 12% of their bonds (0.41 eV), and RPBE erred by 5%. Against nine measured enthalpies of reactions among main-group gases, the bare electronic energies were off by a mean 2% (0.16 eV) in r²SCAN+rVV10, 8% in RPBE, 5% in rev-vdW-DF2 and 2% in HSE06. Against four of tungsten's fluorides, which also lack spin–orbit coupling, r²SCAN+rVV10 overbound by a mean 7% (0.9 eV). Removal energies haven't been checked against measurements, and aren't etch rates. They can jump by several eV between coverages, with how well the hole heals. Of about 1,600 whose remaining atoms another calculation also reached, a fifth were over 10% lower with the rest in its lowest known form. RPBE's removal energies can be far below the others'. In one test each on Si, TiN and HfO₂, relaxing the slabs in RPBE at its own volume raised them by 1, 5 and 19% (up to 0.65 eV), which closed under a fifth of that difference. A second search, twice as hard and from another seed, ended over 0.05 eV a cell above or below the first in 3 of 78 plain overlayers, and in 33 of 76 rebuilt layers. Those 33 differed by a median 3% of the mean reaction energy (0.04 eV), and four by over 10%. On the same structures and one k-point, VASP differed from our DFT code by a mean 0.7% in both 173 reaction energies (0.01 eV) and 100 removal energies (0.03 eV). Lower structures can still have been missed. A rebuilt layer's shift of levels depends on the structure that its search ended in, which all the methods share. In 76 such layers a second search moved it by a mean 22% (0.24 eV) in r²SCAN+rVV10, and by up to 2 eV, with a change of sign. It moved 78 plain overlayers' shifts by a mean 4%, and seven of those by 0.05 to 0.5 eV.", "lowest_structure_in_r²SCAN+rVV10": "Back bonds broken in the cell: 6. Added atoms that lie beneath a neighbour, other than H on N, O or a halogen: 0. Still whole: 0 of the 9 HF. New bonds among the surface's own atoms: 3 Zr–O. Formed, and still on the surface: 3 H₂O (3 bonded to an atom of the surface).", "reaction_energies_eV (negative is downhill)": [{"reaction": "HF(g) → HF(surface, split or whole)", "mean_from_the_starting_surface": {"r²SCAN+rVV10": -1.84, "RPBE": -1.2, "rev-vdW-DF2": -1.63, "HSE06": -1.6}, "methods_on_its_sign": "they agree", "mean_from_7_to_9_in_the_cell": {"r²SCAN+rVV10": -1.62, "RPBE": -1.01, "rev-vdW-DF2": -1.39, "HSE06": -1.44}}], "taking_off_an_atom": {"about": "The energy to take one atom of the surface into the gas, alone or with ligands from within 5 Å. PET-MAD-S ranked up to 12 unlike atoms that have enough within that reach, mostly with only their own and the nearest others, and DFT relaxed what the easiest of those left behind. That had no further search, so each value is an upper bound on its reaction's energy in this cell. A lone atom was taken from a modified site. Bonds and moves are net changes, since a like atom can drop into the hole. Only these products were tried.", "from_this_surface": [{"leaves_as": "ZrF₄(g)", "its_unpaired_electrons_in_r²SCAN+rVV10": 0, "energy_eV": {"r²SCAN+rVV10": 6.85, "RPBE": 3.54, "rev-vdW-DF2": 5.92, "HSE06": 5.58}, "methods_on_the_sign": "they agree", "bonds_cut": {"Zr–F": 3, "Zr–O": 5}, "its_ligands": "It had 2 of its 4 ligands, and took 2 from other atoms.", "atoms_tried": 4, "largest_move_of_the_rest_Å": 1.28}, {"leaves_as": "H₂O(g)", "its_unpaired_electrons_in_r²SCAN+rVV10": 0, "energy_eV": {"r²SCAN+rVV10": 1.49, "RPBE": 0.77, "rev-vdW-DF2": 1.32, "HSE06": 1.19}, "methods_on_the_sign": "they agree", "bonds_cut": {"Zr–O": 1}, "its_ligands": "It had 2 of its 2 ligands already.", "atoms_tried": 7, "largest_move_of_the_rest_Å": 0.2}]}, "the_modified_layer": {"about": "All in r²SCAN+rVV10, as means over each group. For the surface's own atoms, two numbers are the values before and after the modification. Bonds are judged by distance. A back bond joins two of the starting surface's atoms, other than H and terminal groups, and counts as broken once it's 25% longer or another atom has gone into it. ICOHP (more negative for a stronger covalent bond, and not a bond energy) and the bond order ICOBI come from our DFT code's own, still provisional projection, and compare only between bonds of the same elements. Bader's charges are left out where their basins are in doubt. Löwdin's depend on the projection, and show only trends.", "added_atoms": [{"atoms": "6 F, bonded to 1 Zr", "height_over_those_Å": 1.96, "Bader_charge_e": -0.74, "Löwdin_charge_e": -0.49, "F–Zr": {"length_Å": 1.979, "ICOHP_eV": -5.65, "ICOBI": 0.69}}, {"atoms": "3 F, bonded to 2 Zr", "height_over_those_Å": 1.19, "Bader_charge_e": -0.76, "Löwdin_charge_e": -0.46, "F–Zr": {"length_Å": 2.135, "range_Å": [2.06, 2.21], "ICOHP_eV": -3.67, "ICOBI": 0.4}}, {"atoms": "9 H, bonded to 1 O", "height_over_those_Å": 0.47, "Bader_charge_e": 0.64, "Löwdin_charge_e": 0.43, "H–O": {"length_Å": 0.975, "ICOHP_eV": -9.13, "ICOBI": 0.75}}], "lowest_and_highest_added_atom_over_the_starting_top_Å": [-0.04, 1.44], "mean_distance_to_the_nearest_like_added_atom_Å": {"F": 2.82, "H": 2.11}, "the_surface's_atoms": [{"atoms": "3 O, bonded to 1 H of the added atoms", "rise_Å": 0.12, "Bader_charge_e": [-1.36, -1.32], "change_of_Löwdin_charge_e": 0.08, "back_bonds_an_atom": {"before": 3.0, "kept": 3.0}, "kept_back_bonds": {"to": "Zr", "length_Å": [2.212, 2.288], "ICOHP_eV": [-3.96, -2.88], "ICOBI": [0.568, 0.347]}}, {"atoms": "3 O, bonded to 2 H of the added atoms", "rise_Å": 1.09, "Bader_charge_e": [-1.21, -1.24], "change_of_Löwdin_charge_e": -0.01, "back_bonds_an_atom": {"before": 2.0, "kept": 0.0, "broken": 2.0, "new": {"Zr": 1.0}}}, {"atoms": "6 Zr, bonded to 1 F of the added atoms", "rise_Å": -0.01, "Bader_charge_e": [2.65, 2.7], "change_of_Löwdin_charge_e": 0.04, "back_bonds_an_atom": {"before": 6.5, "kept": 6.0, "broken": 0.5}, "kept_back_bonds": {"to": "O", "length_Å": [2.169, 2.169], "ICOHP_eV": [-3.97, -3.97], "ICOBI": [0.522, 0.506]}}, {"atoms": "3 Zr, bonded to 2 F of the added atoms", "rise_Å": 0.05, "Bader_charge_e": [2.65, 2.73], "change_of_Löwdin_charge_e": 0.06, "back_bonds_an_atom": {"before": 6.0, "kept": 5.0, "broken": 1.0}, "kept_back_bonds": {"to": "O", "length_Å": [2.188, 2.159], "ICOHP_eV": [-3.92, -4.04], "ICOBI": [0.531, 0.512]}}], "broken_back_bonds_in_the_cell": 6}, "levels_eV": {"about": "The edges are the highest filled and lowest empty levels on the mesh, from the vacuum over the top face. The whole slab's are often states of its untreated back. They are a thin slab's, which may be surface states, and aren't the bulk's ionisation energy or electron affinity.", "edges": {"r²SCAN+rVV10": {"before": {"whole_slab": [-6.85, -2.73]}, "after": {"whole_slab": [-7.43, -3.36]}}, "HSE06": {"before": {"whole_slab": [-7.54, -2.34]}, "after": {"whole_slab": [-8.22, -3.05]}}}, "rise_of_the_vacuum_level_over_the_held_atoms'_potential": {"r²SCAN+rVV10": 0.57, "RPBE": 0.58, "rev-vdW-DF2": 0.49, "HSE06": 0.67}}, "other_structures": {"others_that_r²SCAN+rVV10_relaxed_to_within_0.01_to_0.2_eV_a_cell": 0, "some_with_other_sites_or_bonds (which needn't be the next lowest)": [{"r²SCAN+rVV10_energy_above_this_one_eV_a_cell": 1.8, "added_atoms": "6 F bonded to 1 Zr; 6 H bonded to 1 O; 3 F bonded to 1 H and 1 Zr; 3 H bonded to 1 F. Broken bonds of the surface's own: 0."}]}, "structure": {"about": "Relaxed in r²SCAN+rVV10, in Cartesian Å, and without its 63 deepest atoms.", "cell": [[11.97, 0.0, 0.0], [-4.981, 11.115, 0.0], [0.0, 0.0, 28.0]], "added": ["H 5.20 9.63 12.25", "H -1.12 5.93 12.24", "H 4.53 2.22 12.24", "H 5.96 2.76 11.99", "H 0.31 6.47 11.99", "H 6.63 10.17 11.99", "F -1.54 3.64 11.90", "F 4.78 7.34 11.90", "F -0.87 11.05 11.90", "F -3.82 9.54 11.53", "F 7.48 2.13 11.53", "F 1.83 5.84 11.53", "H -1.57 9.02 11.36", "H 9.73 1.61 11.36", "H 4.08 5.32 11.36", "F 1.25 10.15 10.77", "F 0.58 2.74 10.77", "F 6.90 6.44 10.77"], "others": ["O -0.64 6.69 11.90", "O 5.01 2.99 11.90", "O 5.68 10.40 11.90", "O -1.56 8.99 10.39", "O 9.75 1.58 10.39", "O 4.10 5.28 10.39", "O 3.93 9.16 10.21", "O 3.26 1.75 10.21", "O -2.39 5.46 10.21", "Zr 5.06 7.35 9.96", "Zr -1.26 3.65 9.96", "Zr -0.59 11.06 9.96", "Zr 4.53 3.24 9.63", "Zr 5.20 10.65 9.63", "Zr -1.12 6.95 9.63", "O 6.54 3.87 9.61", "O 0.22 0.16 9.61", "O 0.89 7.57 9.61", "O 6.35 8.86 9.56", "O 5.68 1.45 9.56", "O 0.03 5.15 9.56", "Zr 7.63 2.03 9.55", "Zr -3.67 9.44 9.55", "Zr 1.98 5.74 9.55", "Zr 1.46 1.73 9.20", "Zr 2.13 9.14 9.20", "Zr 7.78 5.43 9.20", "O 8.17 0.11 8.87", "O 2.52 3.82 8.87", "O -3.13 7.52 8.87", "O 3.28 7.22 8.73", "O -2.37 10.93 8.72", "O 8.93 3.52 8.72", "O 6.03 6.32 8.37", "O 0.38 10.03 8.37", "O -0.29 2.62 8.37", "O 4.57 3.00 7.61", "O 5.24 10.41 7.61", "O -1.08 6.71 7.61", "O 1.65 5.70 7.26", "O 7.30 1.99 7.26", "O -4.00 9.40 7.26", "O 8.15 5.56 7.11", "O 1.83 1.86 7.11", "O 2.50 9.27 7.11"]}, "run_times": ["r²SCAN+rVV10 relaxation of the starting surface in our DFT code, with other functionals' single points (108 atoms): 527 s on 16 vCPUs (AMD EPYC).", "r²SCAN+rVV10 relaxations of a gas in our DFT code, with other functionals' single points, 3 runs (2 to 5 atoms): 324 to 1,851 s each on 8 vCPUs (AMD EPYC, Intel Xeon).", "relaxations with the treatment undone, on the learned potential PET-MAD-S (1.6): 48 s on 16 vCPUs (AMD EPYC 9755).", "HSE06 single points in our DFT code, from r²SCAN+rVV10's states, 2 runs (108 to 126 atoms): 49 to 121 s each on one H200.", "basin hopping on the learned potentials PET-MAD-XS and PET-MAD-S (1.6), 3 runs (126 atoms): 2,953 to 3,487 s each on 16 vCPUs (AMD EPYC).", "random changes to structures, with no calculation: 7 s on 4 vCPUs (AMD EPYC).", "relaxations with a learned potential, and not DFT, 4 runs (126 atoms): 1 to 36 s each on one shared H100.", "r²SCAN+rVV10 relaxations of a coverage's candidates in our DFT code, with other functionals' single points (126 atoms): 1,755 s on 16 vCPUs (AMD EPYC).", "r²SCAN+rVV10 relaxations of the surfaces that products leave behind, in our DFT code, with other functionals' single points (121 atoms): 1,495 s on 16 vCPUs (AMD EPYC)."]}